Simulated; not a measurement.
{"formula": "ScZr9O20", "space_group": "P1", "property": "surface energy and work function", "of": {"face": "(0 1 2)", "terminations": ["Zr5O10, with ScZr4O10 at 1.81 Å beneath it as cut", "ScZr4O10, with Zr5O10 at 1.81 Å beneath it as cut"]}, "method": {"name": "r²SCAN on a slab", "program": "dft", "known_error": "In our r²SCAN tests on four faces of Fe and Ni, work functions were 0.25 to 1.0 eV too low, and Fe's mean surface energy matched measurement; other magnets' are untested."}, "notes": ["The slab was started in the crystal's magnetic order, and no other was tried at the face.", "The surface stress is rough: in our test on one face of a metal, it went from 0.8 to 1.9 N/m with the mesh and the thickness.", "The cut breaks 19.2 Zr–O (2.05 to 2.48 Å) and 2.1 Sc–O (2.08 to 2.43 Å) bonds per nm², for the two new faces together.", "The slab's two sides differ, so its energy and stress are their means, and any pair of numbers is in the order of the terminations.", "The slab is bare and stoichiometric. A learned potential (PET-OMat) chose its cut and starting positions, from which r²SCAN relaxed it, with its middle held. A reconstruction may have been missed, and no other thickness was tried.", "The remaining notes are on the crystal's structure and ground state.", "Without a U, r²SCAN can turn an insulating oxide or halide with moments into a metal.", "r²SCAN can give a metal moments that are too large, or that the real one lacks, and can choose the wrong order."], "caution": "The crystal's structure or ground state is in some doubt; see the notes after the results.", "structure": {"cell": {"a": 6.317, "b": 7.281, "c": 8.083, "alpha": 77.34, "beta": 75.37, "gamma": 72.56}, "sites": [["Sc", "1a", -0.0025, 0.0017, 0.0007], ["Zr", "1a", 0.0001, 0.4991, 0.9997], ["Zr", "1a", 0.198, 0.8005, 0.6092], ["Zr", "1a", 0.2003, 0.2989, 0.6042], ["Zr", "1a", 0.3889, 0.6061, 0.1983], ["Zr", "1a", 0.397, 0.0996, 0.1947], ["Zr", "1a", 0.6014, 0.8979, 0.8045], ["Zr", "1a", 0.6075, 0.3958, 0.8028], ["Zr", "1a", 0.7957, 0.1985, 0.3935], ["Zr", "1a", 0.7944, 0.7019, 0.3979], ["O", "1a", 0.0223, 0.6681, 0.1668], ["O", "1a", 0.0728, 0.2258, 0.1479], ["O", "1a", 0.1063, 0.076, 0.4662], ["O", "1a", 0.1841, 0.6225, 0.4424], ["O", "1a", 0.2178, 0.4818, 0.762], ["O", "1a", 0.291, 0.0171, 0.731], ["O", "1a", 0.319, 0.8822, 0.0592], ["O", "1a", 0.381, 0.4199, 0.0394], ["O", "1a", 0.4108, 0.2731, 0.362], ["O", "1a", 0.4753, 0.8244, 0.3409], ["O", "1a", 0.5203, 0.6747, 0.6605], ["O", "1a", 0.5821, 0.2282, 0.6352], ["O", "1a", 0.6117, 0.0879, 0.9556], ["O", "1a", 0.6794, 0.6187, 0.9413], ["O", "1a", 0.7057, 0.4814, 0.2653], ["O", "1a", 0.7774, 0.0161, 0.2392], ["O", "1a", 0.8126, 0.8778, 0.5622], ["O", "1a", 0.8867, 0.4246, 0.538], ["O", "1a", 0.9259, 0.279, 0.8583], ["O", "1a", 0.9764, 0.8208, 0.8432]], "relaxed_in": "r²SCAN", "starting_structure": "a calculated one from the Materials Project", "slab": {"atoms": 120, "thickness_A": 14.5, "surface_cell": {"a": 6.32, "b": 15.37, "gamma": 105.1}}}, "values": {"mean_surface_energy_J_per_m2": 1.4, "work_function_eV": [5.53, 5.65], "mean_tensile_surface_stress_averaged_over_directions_N_per_m": 3.3, "outer_atoms_move_out_from_slab_middle_A": [{"O": {"least": -0.04, "greatest": 0.12}, "Zr": {"least": -0.28, "greatest": -0.18}}, {"Zr": -0.23, "Sc": -0.22, "O": {"least": -0.07, "greatest": 0.27}}]}, "ground_state": {"method": "r²SCAN", "program": "dft", "energy_above_hull_meV_per_atom": 74, "magnetic_order": "ferromagnetic", "kind_of_order_is_decided_in_this_method": false}, "notes_on_the_results": {"notes": ["The remaining notes are on the crystal's structure and ground state.", "The magnetic order is undecided, since the lowest states are too close to rank with confidence.", "The ground state's Fermi level lies about 0.2 eV below a gap of about 4.4 eV, with 1 hole between them for every 30 atoms. A functional without exact exchange, or a high symmetry, can spread out a carrier that the real crystal traps."]}, "run_times": {"this_property": ["The learned potential PET-OMat, first guess at the structure, which DFT may not use (30 atoms): 15 s on 4 vCPUs (AMD EPYC).", "The learned potential PET-OMat, screening and relaxations of candidate slabs, 6 runs: from 10 s (at most 96 atoms) to 8.0 min (at most 96 atoms, 8 faces) on 16 vCPUs (AMD EPYC), summing to 22 min.", "r²SCAN relaxation in a fixed cell, 4 runs (spin-polarised, cell with vacuum): from 15 min (90 atoms, 25 k-points, 13 steps) to 29 min (120 atoms, 20 k-points, 19 steps) on 16 vCPUs (AMD EPYC), summing to 83 min.", "r²SCAN single point, 7 runs (spin-polarised): from 5.0 min (30 atoms, 637 k-points) to 12 min (120 atoms, 35 k-points, cell with vacuum) on 16 vCPUs (AMD EPYC), summing to 52 min.", "r²SCAN single point with band energies, 3 runs (spin-polarised, cell with vacuum): from 8.7 min (90 atoms, 49 k-points, bands at 20 k-points) to 16 min (120 atoms, 35 k-points, bands at 17 k-points) on 16 vCPUs (AMD EPYC), summing to 35 min.", "Together these used 51 vCPU-hours.", "These runs were for 4 cuts of its faces together."]}}